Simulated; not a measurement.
{"formula": "La4N2Se3", "space_group": "C2/c", "property": "surface energy and band edges", "of": {"face": "(1 0 1)", "termination": "N, with LaSe at 0.18 Å beneath it as cut"}, "method": {"name": "r²SCAN+rVV10 on a slab, with HSE06 for the band edges that are marked so", "program": "dft", "known_error": "In our tests on ten faces, ionisation energies were on average 0.4 eV off in HSE06 and 0.8 in r²SCAN, and up to 1.1 and 1.7 too low (MgO), and seven faces' affinities 0.3 and 0.4 eV off on average, and up to 0.9 and 1.2; the surface energy is untested."}, "notes": ["The cut breaks 10.4 La–Se (3.07 to 3.37 Å) and 2.6 La–N (2.37 Å) bonds per nm², for the two new faces together.", "The slab is bare and stoichiometric. A learned potential (PET-OMat) chose its cut and starting positions, from which r²SCAN+rVV10 relaxed it, with its middle held. A reconstruction may have been missed.", "The remaining notes are on the crystal's structure and ground state.", "The gap in r²SCAN+rVV10 is typically 20 to 30% too narrow, by our tests."], "values": {"surface_energy_J_per_m2": 0.69, "ionisation_energy_eV": 4.41, "electron_affinity_eV": 2.53, "ionisation_energy_hse06_eV": 4.69, "electron_affinity_hse06_eV": 2.3, "gap_at_face_eV": 1.88, "tensile_surface_stress_averaged_over_directions_N_per_m": 0.5, "outer_atoms_move_out_from_slab_middle_A": {"N": -0.56}}, "structure": {"cell": {"a": 13.347, "b": 10.342, "c": 6.57, "beta": 89.96}, "sites": [["La", "8f", 0.1255, 0.1816, 0.0295], ["La", "8f", 0.1647, 0.422, 0.5741], ["N", "8f", 0.2058, 0.3745, 0.9164], ["Se", "4e", 0, 0.4031, 0.25], ["Se", "8f", 0.1162, 0.1308, 0.5356]], "relaxed_in": "r²SCAN+rVV10", "starting_structure": "a calculated one from the Materials Project", "slab": {"atoms": 108, "thickness_A": 17.7, "surface_cell": {"a": 10.34, "b": 14.87, "gamma": 90.0}}}, "ground_state": {"method": "r²SCAN+rVV10", "program": "dft", "energy_above_hull_meV_per_atom": 0, "magnetic_order": "none"}, "run_times": {"this_property": ["The learned potential PET-OMat, first guess at the structure, which DFT may not use (18 atoms): 8 s on 4 vCPUs (Intel Xeon).", "The learned potential PET-OMat, screening and relaxations of candidate slabs, 3 runs (at most 128 atoms): from 52 s (1 face) to 8.4 min (15 faces) on 16 vCPUs (AMD EPYC), summing to 10 min.", "r²SCAN+rVV10 relaxation in a fixed cell, 8 runs (cell with vacuum): from 27 s (36 atoms, 6 k-points, 5 steps) to 4.0 min (108 atoms, 4 k-points, 6 steps) on 16 vCPUs (AMD EPYC), summing to 9.2 min.", "r²SCAN+rVV10 single point, 13 runs: from 16 s (36 atoms, 4 k-points, cell with vacuum) to 1.8 min (108 atoms, 4 k-points, cell with vacuum) on 16 vCPUs (AMD EPYC), summing to 8.6 min.", "r²SCAN+rVV10 single point, 2 runs (18 atoms): 30 s (36 k-points) and 32 s (32 k-points) on 4 vCPUs (AMD EPYC).", "r²SCAN+rVV10 single point with band energies, 4 runs (cell with vacuum): from 89 s (54 atoms, 12 k-points, bands at 20 k-points) to 4.2 min (108 atoms, 4 k-points, bands at 12 k-points) on 16 vCPUs (AMD EPYC), summing to 8.9 min.", "r²SCAN+rVV10 single point with band energies, 2 runs (18 atoms, bands at 1 k-point): 24 s (16 k-points) and 30 s (36 k-points) on 4 vCPUs (AMD EPYC).", "HSE06 single point with band energies (18 atoms, 36 k-points, bands at 5 k-points): 32 s on 32 vCPUs (AMD EPYC).", "HSE06 single point (72 atoms, 2 k-points, cell with vacuum): 94 min on 32 vCPUs (Intel Xeon).", "HSE06 single point, 3 runs (36 atoms, 4 k-points, cell with vacuum): 21 to 55 min each on 16 vCPUs (AMD EPYC), summing to 1.9 h.", "Together these used 91 vCPU-hours.", "These runs were for 4 cuts of its faces together."]}}